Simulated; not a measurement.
{"formula": "YFe4Sb2", "space_group": "P4_2/mnm", "property": "relaxed structure and formation energy", "method": {"name": "r²SCAN", "program": "dft", "known_error": "On magnetic metals in our tests, it missed measured formation enthalpies by 0.08 eV per atom and volumes by 2% on average. Its competing phases and elements may have used any of our builds. Put on one zero, their energies agreed within 0.13 meV per atom in nine of ten, but about one magnetic run in fifty ended in another state."}, "notes": ["The values with spin–orbit coupling rest on a further run, with no atom moved and the spins started along c. All the others leave it out.", "The hull is built from a list of measured and predicted phases of these elements, in the same method. Most of those were relaxed by a learned potential and then loosely by DFT, which in a few left the potential's cell as it was.", "In our tests the cohesive energies of 22 transition metals missed by 0.4 eV per atom on average, and a compound carries its elements' errors in proportion.", "The states at the Fermi level are averaged over about 0.1 eV.", "Our list of phases has no other structure of this formula, so none was compared.", "r²SCAN puts the magnetic metals Cr, Fe and Co too low in energy beside many of their compounds, so one that has been made can seem unstable, most of all where that element is among its competing phases. In our tests, the formation energies of CoSb, Co₂P, Zr₂Co, HfCo₂, FeGe, FeSi and Cr₃Si lay about 0.1 to 0.2 eV per atom above measured ones, but those of Pt's alloys with Cr or Fe (CrPt₃, FePt, FePt₃ and Fe₃Pt) lay about as far below.", "r²SCAN can give a metal moments that are too large, or that the real one lacks, and can choose the wrong order."], "values": {"formation_energy_eV_per_atom": -0.186, "energy_above_hull_meV_per_atom": 214, "cohesive_energy_eV_per_atom": 4.17, "band_gap_eV": 0.0, "states_at_fermi_level_per_eV_per_atom": 0.55, "unenhanced_sommerfeld_coefficient_mJ_per_K2_per_mol_of_atoms": 1.29, "density_g_per_cm3": 7.45, "volume_Å3_per_atom": 17.7, "magnetic_order": "ferromagnetic", "kind_of_order_is_decided_in_this_method": true, "net_moment_μB_per_formula_unit": 10.56, "formation_energy_with_spin_orbit_eV_per_atom": -0.184, "band_gap_with_spin_orbit_eV": 0.0, "states_at_fermi_level_with_spin_orbit_per_eV_per_atom": 0.55, "dimensions_of_bonding": 3, "is_polar": false, "nearest_neighbours_Å": {"Fe–Fe": 2.4, "Fe–Sb": 2.65, "Y–Sb": 3.12}, "neighbours": {"Y": "6 Sb (4 at 3.12 and 2 at 3.16 Å) and 12 Fe (4 at 3.36 and 8 at 3.62 Å)", "Fe": "5 Fe (1 at 2.40 and 4 at 2.65 Å), 3 Sb (2 at 2.65 and 1 at 2.67 Å) and 3 Y (1 at 3.36 and 2 at 3.62 Å) [1 more Fe at 3.16 Å]", "Sb": "6 Fe (4 at 2.65 and 2 at 2.67 Å) and 3 Y (2 at 3.12 and 1 at 3.16 Å)"}, "lowest_mixture_of_other_formulas": [{"formula": "Fe", "share_of_atoms": 0.571}, {"formula": "YSb", "space_group": "Fm-3m", "share_of_atoms": 0.286, "formation_energy_eV_per_atom": -1.399, "structure_is_from": "the Materials Project"}, {"formula": "Sb", "share_of_atoms": 0.143}], "energy_above_that_mixture_meV_per_atom": 214}, "structure": {"cell": {"a": 7.803, "c": 4.071}, "sites": [["Y", "2a", 0, 0, 0], ["Fe", "8i", 0.126, 0.588, 0], ["Sb", "4f", 0.2862, 0.2862, 0]], "relaxed_in": "r²SCAN", "before_relaxation": {"source": "a guess, made by putting other elements into a structure that a learned potential had relaxed, and scaling its cell", "space_group": "P4_2/mnm", "cell": {"a": 7.772, "c": 3.982}, "sites": [["Y", "2a", 0, 0, 0], ["Fe", "8i", 0.1563, 0.5808, 0], ["Sb", "4f", 0.2794, 0.2794, 0]]}}, "notes_on_the_results": {"notes": ["DFT reaches this structure both by itself and after a learned potential has taken the relaxation's first steps. No distortion of lower symmetry was looked for, except any that an order of spins or orbitals brings, so the crystal may be unstable against one.", "The formation energy is relative to hcp Y (ferromagnetic in r²SCAN, unlike the real metal; the moments lower that metal by about 40 meV per Y atom), ferromagnetic bcc Fe and rhombohedral Sb."]}, "run_times": {"relaxation_and_ground_state": ["The learned potential PET-OMat, first guess at the structure, which DFT may not use (14 atoms): 14 s on 4 vCPUs (AMD EPYC).", "r²SCAN single point, 6 runs: from 15 s (14 atoms, 180 k-points, light settings) to 78 s (28 atoms, 3×3×3 k-mesh, spin-polarised) on 4 vCPUs (Intel Xeon), summing to 3.4 min.", "r²SCAN single point, 19 runs (spin-polarised): from 8 s (14 atoms, 180 k-points, light settings) to 56 s (28 atoms, 192 k-points) on 16 vCPUs (Intel Xeon), summing to 9.9 min.", "r²SCAN relaxation, 9 runs (spin-polarised): from 22 s (14 atoms, 72 k-points, 6 steps) to 2.9 min (28 atoms, 5×5×5 k-mesh, 9 steps) on 16 vCPUs, summing to 14 min.", "r²SCAN single point with band energies (14 atoms, 384 k-points, bands at 109 k-points, spin-polarised): 42 s on 16 vCPUs (Intel Xeon).", "r²SCAN single point with density of states (14 atoms, 108 k-points, 864-point k-mesh for the density of states, spin-polarised): 32 s on 16 vCPUs (Intel Xeon).", "r²SCAN+SOC single point with density of states (14 atoms, 108 k-points, 864-point k-mesh for the density of states): 1.8 min on 16 vCPUs (Intel Xeon).", "Together these used 7.3 vCPU-hours."]}}